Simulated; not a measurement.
{"formula": "Sr2FeAmO6", "space_group": "Fm-3m", "property": "relaxed structure and formation energy", "method": {"name": "r²SCAN+U (U = 2.5 eV on Fe)", "program": "dft", "known_error": "On oxides and halides with a U in our tests, it missed measured formation enthalpies by 0.03 eV per atom and volumes by 1% on average."}, "notes": ["DFT took every step of the relaxation. No distortion of lower symmetry was looked for, except any that an order of spins or orbitals brings, so the crystal may be unstable against one.", "The values with spin–orbit coupling rest on a further run, with no atom moved and the spins started along c. All the others leave it out. With Pa to Cm we haven't tested the coupling's effect on the formation energy against measurement, and it can differ much between functionals and between programs.", "The hull is built from a list of measured and predicted phases of these elements, in the same method. Most of those were relaxed by a learned potential and then loosely by DFT, which in a few left the potential's cell as it was.", "The energies of the metals with a U, and of O₂, F₂ and Cl₂, each have a shift that is fitted to measured formation enthalpies.", "The density takes Am's mass number as 243.", "Nearly all the compounds of Am from which the hull is built are copies of like elements' compounds, so a missing competing phase is likelier than usual.", "A partly filled 5f shell has several states in r²SCAN, and a calculation can end in one that is up to 0.1 eV per atom above the lowest, with another gap and another ranking of the magnetic orders. In our tests against measurement, r²SCAN bound trivalent americium too weakly, by about 0.8 eV for each Am atom, and tetravalent by 0.4. So it can make americium divalent where it really isn't.", "The moments on americium are the spins alone, without the orbital moment. In trivalent americium, the usual kind, the orbital moment cancels the spin, so americium may really have no moment.", "Americium has no stable isotope, so this crystal is radioactive.", "r²SCAN+U can choose the wrong magnetic order, or give one to a crystal that really has none."], "values": {"formation_energy_eV_per_atom": -2.716, "energy_above_hull_meV_per_atom": 29, "band_gap_eV": 0.96, "gap_is_direct": true, "least_direct_gap_eV": 0.96, "density_g_per_cm3": 6.96, "volume_Å3_per_atom": 13.61, "magnetic_order": "ferromagnetic", "kind_of_order_is_decided_in_this_method": true, "net_moment_μB_per_formula_unit": 9.0, "formation_energy_with_spin_orbit_eV_per_atom": -2.775, "band_gap_with_spin_orbit_eV": 0.96, "dimensions_of_bonding": 3, "is_polar": false, "nearest_neighbours_Å": {"Fe–O": 1.98, "Am–O": 2.11, "Sr–O": 2.89}, "neighbours": {"Sr": "12 O at 2.89 Å [SrO₁₂ cuboctahedron]", "Fe": "6 O at 1.98 Å [FeO₆ octahedron]", "Am": "6 O at 2.11 Å [AmO₆ octahedron]", "O": "1 Fe at 1.98 Å, 1 Am at 2.11 Å and 4 Sr at 2.89 Å"}, "shortest_distances_of_other_pairs_Å": {"Sr–Fe": 3.54, "Sr–Am": 3.54}, "lowest_mixture_of_other_formulas": [{"formula": "Sr12Fe8O27", "space_group": "P-1", "share_of_atoms": 0.588, "formation_energy_eV_per_atom": -2.442, "structure_is_from": "the Materials Project"}, {"formula": "AmO2", "space_group": "Fm-3m", "share_of_atoms": 0.225, "formation_energy_eV_per_atom": -3.191}, {"formula": "Sr4Am2O9", "space_group": "P2_1/c", "share_of_atoms": 0.188, "formation_energy_eV_per_atom": -3.025, "structure_is_by_analogy": true}], "energy_above_that_mixture_meV_per_atom": 4}, "structure": {"cell": {"a": 8.166}, "sites": [["Sr", "8c", 0.25, 0.25, 0.25], ["Fe", "4a", 0, 0, 0], ["Am", "4b", 0.5, 0.5, 0.5], ["O", "24e", 0.242, 0, 0]], "relaxed_in": "r²SCAN+U (U = 2.5 eV on Fe)", "before_relaxation": {"source": "a guess, made by putting other elements into another crystal's structure, with its cell estimated from like compounds, by learned potentials and a fit to DFT's volumes", "space_group": "Fm-3m", "cell": {"a": 8.086}, "sites": [["Sr", "8c", 0.25, 0.25, 0.25], ["Fe", "4a", 0, 0, 0], ["Am", "4b", 0.5, 0.5, 0.5], ["O", "24e", 0.2305, 0, 0]]}}, "notes_on_the_results": {"notes": ["Through its 12 O, Sr shares faces with 6 Sr, 4 Fe and 4 Am, and corners with 12 Sr. Through its 6 O, Fe shares faces with 8 Sr, and corners with 6 Am. Through its 6 O, Am shares faces with 8 Sr, and corners with 6 Fe.", "The formation energy is relative to fcc Sr (ferromagnetic in r²SCAN, unlike the real metal; the moments lower that metal by about 8 meV per Sr atom), Fe's fitted energy, distorted double hcp Am (antiferromagnetic in r²SCAN, unlike the real metal) and O₂'s fitted energy.", "The crystal lies 29 meV per atom above another structure of this formula, one built by analogy with a form of Sr₂FeUO₆, in space group P2_1/c. That structure has a formation energy of −2.744 eV per atom and 13.5 Å³ per atom, and is listed with 20 atoms in its primitive cell. On its own mesh of k-points, that structure's gap is 1.1 eV in r²SCAN+U (a full calculation may find another magnetic order, and a gap that differs by about 1 eV).", "The relaxed crystal is itself among the listed phases, one built by analogy with a form of Sr₂CeFeO₆.", "Occupations of the d shells' natural orbitals, out of 1 for each spin, with U = 2.5 eV on Fe: Fe, majority 1.00 × 3, 0.96 × 2 and minority 0.28 × 2, 0.10 × 3.", "The band gap is direct, at L. Both edges of the gap belong to the majority spin. r²SCAN puts the filled 5f levels of americium too high and the empty ones too low, so the real gap may be much wider than r²SCAN's, as it was by 1.5 to 2 eV in our tests of three dioxides."]}, "run_times": {"relaxation_and_ground_state": ["r²SCAN+U single point, 10 runs (spin-polarised): from 9 s (10 atoms, 4×4×4 k-mesh, light settings) to 50 s (40 atoms, 16 k-points, light settings) on 4 vCPUs (Intel Xeon), summing to 3.4 min.", "r²SCAN+U single point, 3 runs (spin-polarised): from 12 s (20 atoms, 32 k-points, light settings) to 64 s (40 atoms, 100 k-points) on 16 vCPUs (Intel Xeon), summing to 1.9 min.", "r²SCAN+U relaxation (10 atoms, 5×5×5 k-mesh, spin-polarised, 7 steps): 73 s on 4 vCPUs (Intel Xeon).", "r²SCAN+U relaxation, 2 runs (spin-polarised): 68 s (20 atoms, 36 k-points, 8 steps) and 2.1 min (40 atoms, 16 k-points, 6 steps) on 16 vCPUs (Intel Xeon).", "r²SCAN+U single point with band energies, 3 runs (10 atoms, spin-polarised): from 12 s (5×5×5 k-mesh, bands at 7 k-points) to 25 s (7×7×7 k-mesh, bands at 3 k-points) on 4 vCPUs (Intel Xeon), summing to 59 s.", "r²SCAN+U+SOC single point with band energies (10 atoms, 5×5×5 k-mesh, bands at 7 k-points): 2.5 min on 4 vCPUs (Intel Xeon).", "Together these used 1.9 vCPU-hours."]}}